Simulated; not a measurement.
{"formula": "Tl2PdBr3F", "space_group": "Amm2", "property": "electric field gradients and quadrupole couplings", "method": {"name": "r²SCAN+rVV10", "program": "dft", "known_error": "In our tests on 74 crystals, 83 quadrupole couplings of various elements lay typically 10% from the measured ones, and within 25% four times in five, though small ones can be far off."}, "notes": ["The gradients are for atoms at rest. Vzz is the tensor's principal value of largest size. A coupling is the size of eQVzz/h, for the isotope's tabulated quadrupole moment Q (Stone, IAEA, INDC(NDS)-0833, 2021). A site's number counts its element's sites in the structure's order.", "Spin–orbit coupling is left out, which can move the gradients at and beside Tl. In our tests it moved some heavy elements' by next to nothing, and Bi's in Bi₂Se₃ by over half.", "We haven't compared a gradient at Tl with measurement, so the known error doesn't cover it."], "caution": "The crystal's structure or ground state is in some doubt; see the notes after the results.", "values": {"sites": {"Tl": {"Vzz_1e21_V_per_m2": 2.97, "asymmetry": 0.77}, "Pd": {"Vzz_1e21_V_per_m2": null}, "Br1": {"Vzz_1e21_V_per_m2": 37.0, "asymmetry": 0.03, "Vzz_axis": "along c (towards a neighbouring Pd)", "isotope": "79Br", "quadrupole_coupling_size_MHz": 276, "highest_NQR_line_MHz": 138}, "Br2": {"Vzz_1e21_V_per_m2": 33.3, "asymmetry": 0.08, "Vzz_axis": "along b (towards a neighbouring Pd)", "isotope": "79Br", "quadrupole_coupling_size_MHz": 248, "highest_NQR_line_MHz": 124}, "F": {"Vzz_1e21_V_per_m2": 11.1, "asymmetry": 0.18}}}, "structure": {"cell": {"a": 4.049, "b": 8.909, "c": 10.905}, "sites": [["Tl", "4d", 0, 0.2063, 0], ["Pd", "2b", 0.5, 0, 0.247], ["Br", "2b", 0.5, 0, 0.4662], ["Br", "4e", 0.5, 0.225, 0.7448], ["F", "2b", 0.5, 0, 0.0601]], "relaxed_in": "r²SCAN+rVV10", "starting_structure": "a calculated one, made by putting other elements into a structure from the Materials Project or the Crystallography Open Database and relaxing it with the learned potential PET-OMat"}, "ground_state": {"method": "r²SCAN+rVV10", "program": "dft", "energy_above_hull_meV_per_atom": 21, "magnetic_order": "none"}, "notes_on_the_results": {"notes": ["In 10²¹ V/m², Vzz comes out as −18.6 (asymmetry 0.22) at Pd. That isn't given as a value, since it's what is left of large parts that cancel, on which our codes have disagreed.", "By Löwdin's projections, Br1's p orbital along the axis of Vzz holds 1.55 electrons, and the two across it 1.84 each on average; Br2's p orbital along the axis of Vzz holds 1.61 electrons, and the two across it 1.85 each on average. These counts move charge from anions to cations, so they compare only between sites with like neighbours, and to about 0.03 electron. In our tests such counts followed large changes of a gradient, but not always those of about 10%.", "The remaining notes are on the crystal's structure and ground state.", "In our tests on compounds of Rh, Ir, Pd, Pt or Au with oxygen or a halogen, so narrow a gap in r²SCAN+rVV10 was typically 45 to 65% narrower than HSE06's, which may itself be too wide."]}, "run_times": {"this_property": ["r²SCAN+rVV10 single point with electric field gradients (7 atoms, 216 k-points): 30 s on 4 vCPUs (Intel Xeon).", "r²SCAN+rVV10 single point (7 atoms, 216 k-points): 23 s on 4 vCPUs (Intel Xeon).", "Together these used 3.5 vCPU-minutes."]}}